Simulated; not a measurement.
{"step": "AlFI* → AlI* + F*", "face": "Al₃Ti(110)", "about": "Part of a network of reactions for the thermal atomic layer deposition of Al3Ti on itself. The slab was cut from the crystal at rev-vdW-DF2's lattice (a = 3.833, c = 8.610 Å), and is 8.1 Å thick, with its lowest 57% of atoms held and Al outermost. In rev-vdW-DF2 it had the lowest surface energy of 23 endings of 9 low-index faces that aren't polar, each in its smallest cell, at chemical potentials midway between those of the film's equilibria with its two neighbouring solids. In rev-vdW-DF2's tests of this slab with Cl, CO and an adatom, a finer k-mesh than the energies' moved an energy of adsorption by up to 0.03 eV (1.9%), a wider cell (where the site was the same) by 0.007 eV (0.5%), and more held layers by 0.07 eV (4.5%), where the percentages are of those energies' mean size.", "method": "Plane-wave PAW DFT in our DFT code. rev-vdW-DF2 made the structures and vibrations, from starts that learned potentials proposed, and r²SCAN+rVV10, optB88-vdW and RPBE are single points on those structures. optB88-vdW is close kin to rev-vdW-DF2, so their agreement shows little, and RPBE has no dispersion, so it binds large fragments too weakly. A star marks what is adsorbed. Each fragment is alone in its cell on a clean face, where a film that grows is crowded and rough. Energies are electronic, with no zero-point energy unless they say so. The slab is Al66Ti18, with its lowest 48 atoms held, in a cell of 1.40 nm² by 25 Å, with a dipole correction. Its k-mesh is 2×2 shifted for structures and 3×3 shifted for energies, which are extrapolated from a Gaussian smearing of 0.2 eV. Each energy had a search for lower electronic states. rev-vdW-DF2's also tested for a magnet, and the other methods have spin only where it found one. Wavenumbers are with the slab held still, so by the reduced mass the stretch of a bond to one of its atoms is too low, by up to about half where that atom is much the lighter. Reactants and products are each at their lowest found, and apart, from runs that aren't among those timed here. Atoms count as bonded within 1.22 times the sum of their covalent radii plus 0.1 Å, and hollows of different stacking aren't told apart.", "search": "The learned potential PET-MAD began 18 scans and 40 guesses with the bonds half made, and refined the lowest, which it also tried at 24 other places. Another learned potential climbed from 32 copies of the lowest tops. DFT tried 3 of the lowest paths, and a lower one may exist. Moves between sites and conformers are taken to be faster than the step. One calculator jumped between all these structures, which is the likely cause of any warning on its trajectory's energy.", "known_errors": ["Against 15 barriers of small molecules on Ru, Rh, Ir and NiAl, derived from measurements (three are those of functionals that match molecular beams, one of them RPBE), the mean absolute error was 0.41 eV (46% of the mean size) in rev-vdW-DF2, 0.50 (55%) in r²SCAN+rVV10, 0.35 (39%) in optB88-vdW and 0.16 (18%) in RPBE. On average rev-vdW-DF2 put the 7 from the gas 0.56 eV (77%) too low, the 5 splittings on the surface 0.29 eV (31%) too low and the 3 recombinations 0.28 eV (22%) too high. In rev-vdW-DF2, 29 differences between them of over 0.2 eV (0.87 on average) were 58% off, and 86% had the right sign. So rev-vdW-DF2 missed our pass mark (0.2 eV and 25%, with differences under 50% off and 85% right in sign). RPBE met it. Trends between faces are barely tested. No measured case had a halogen, a precursor or a large ligand, or was on Mo or a silicide.", "In all 26 whole reactions that were checked against tabulated enthalpies (of metal halides, carbonyls and RuO₄), all four methods put the way from the gaseous precursor to the film too far uphill, by a mean 1.6 to 1.9 eV a molecule (47% to 57% of the mean size). Their spread doesn't show this error, and how it's shared among the steps is unknown.", "A random 162 steps were searched again on PET-MAD alone, about three times as hard and from another seed. In rev-vdW-DF2 its top was over 0.1 eV lower (about 14% of a typical barrier) in 24, and that much higher in 11. Only 10 of the lower ones were converged saddles that lead to the products, and those were at most 0.5 eV lower.", "As a test of the program alone, VASP made r²SCAN+rVV10 single points on the same structures for 1099 steps of smaller fragments without spin. Its barriers differed from our DFT code's by a mean 0.004 eV (0.6% of their mean size), and by at most 0.03."], "outcome": "The top is a saddle that was converged on DFT's forces, with a negative curvature along its mode. DFT relaxations from its two sides gave the structures before and after it. Those could stop at 0.05 eV/Å, so either may be a shelf and no true minimum.", "top_above_the_reactants_eV": {"rev-vdW-DF2": 0.57, "r²SCAN+rVV10": 0.66, "optB88-vdW": 0.57, "RPBE": 0.54, "range": "0.12 eV, 21% of their mean size (0.09 eV without RPBE)"}, "reaction_energy_eV": {"rev-vdW-DF2": 0.48, "r²SCAN+rVV10": 0.5, "optB88-vdW": 0.48, "RPBE": 0.42, "range": "0.08 eV, 17% of their mean size (0.02 eV without RPBE)", "signs": "agree"}, "rates": {"about": "By transition-state theory, at kT/h over the highest in free energy of the top and the two sides, with no tunnelling, diffusion or count of equivalent paths. Where two fragments meet, a constant is per site, and is to be multiplied by both coverages. The adsorbate's atoms vibrate harmonically on a rigid slab, with imaginary modes and those under 50 cm⁻¹ raised to that, which understates the entropy of what is loosely bound.", "°C": [200, 300, 400], "forward": {"rev-vdW-DF2_zero_point_change_to_the_top_eV": -0.02, "rev-vdW-DF2_prefactor_over_the_top_at_300_°C_per_s": "7.0e+12", "log10_rate_constant_per_s": {"rev-vdW-DF2": [7.0, 8.0, 8.8], "r²SCAN+rVV10": [6.0, 7.2, 8.1], "optB88-vdW": [7.0, 8.0, 8.8], "RPBE": [7.3, 8.3, 9.0], "range": [1.3, 1.1, 0.9], "range_without_RPBE": [1.0, 0.8, 0.7]}}, "backward": {"rev-vdW-DF2_zero_point_change_to_the_top_eV": -0.01, "rev-vdW-DF2_prefactor_over_the_top_at_300_°C_per_s": "3.9e+12", "log10_rate_constant_per_s": {"rev-vdW-DF2": [11.7, 11.9, 12.0], "r²SCAN+rVV10": [11.0, 11.3, 11.5], "optB88-vdW": [11.7, 11.9, 12.0], "RPBE": [11.4, 11.6, 11.8], "range": [0.7, 0.6, 0.5], "range_without_RPBE": [0.7, 0.6, 0.5]}}}, "in_rev-vdW-DF2": {"apart": {"AlFI*": "Al to 4 Al and 1 Ti; F to 1 Al", "AlI*": "Al to 4 Al and 1 Ti", "F*": "F to 2 Al"}, "along_the_path": {"before": {"eV_against_the_top_on_the_structures_mesh": -0.56, "parting_Al1–F2_Å": 1.84, "bonded": "Al to 4 Al and 1 Ti; F to 1 Al"}, "top": {"eV_against_the_top_on_the_structures_mesh": 0.0, "parting_Al1–F2_Å": 2.68, "bonded": "Al to 4 Al and 1 Ti; F to 2 Al"}, "after": {"eV_against_the_top_on_the_structures_mesh": -0.06, "parting_Al1–F2_Å": 2.86, "bonded": "Al to 4 Al and 1 Ti; F to 2 Al"}}, "at_the_top": {"bonds_to_the_slab_Å": {"Al1–Ti(s)": [2.52], "Al1–Al(s)": [2.8, 2.85, 2.94, 3.07], "F2–Al(s)": [1.8, 2.33]}, "own_bonds_Å": {"Al1–I3": 2.5}, "bader_charge_e": -1.13, "bader_charges_e": {"Al1": 0.52, "F2": -0.96, "I3": -0.69}, "work_function_eV": {"clean": 4.3, "with_it": 4.6}, "d_band_centre_of_the_bonded_atoms_when_clean_eV": 1.23, "largest_move_of_a_slab_atom_Å": 0.17, "wavenumbers_cm-1": "94i 12 23 87 114 126 179 406 425", "structure_Å": "Al1 0.00 0.00 1.24; F2 0.58 -2.60 1.54; I3 -0.43 0.37 3.67; Ti(s) 0.21 -0.08 -1.27; Al(s) 1.60 2.12 -0.02; Al(s) -1.16 -2.30 0.02; Al(s) -1.19 2.18 -0.04; Al(s) 1.64 -2.34 0.11"}}, "run_times": ["a search for a fragment's poses with the learned potential PET-MAD (87 atoms): 359 s on 16 vCPUs (AMD EPYC).", "a search for a step's saddles with the learned potential PET-MAD (87 atoms): 495 s on 16 vCPUs (AMD EPYC).", "rev-vdW-DF2 search for a saddle and its ends in our DFT code, with the learned potential PET-MAD choosing the steps, 2 runs (87 atoms): 282 to 331 s each on 16 vCPUs (AMD EPYC).", "rev-vdW-DF2 relaxation of a slab in our DFT code (84 atoms): 22 s on 16 vCPUs (AMD EPYC).", "rev-vdW-DF2 single point on a slab in our DFT code, with a search for lower electronic states, 3 runs (84 to 87 atoms): 16 to 1,318 s each on 16 vCPUs (AMD EPYC, Intel Xeon).", "r²SCAN+rVV10 single point on a slab in our DFT code, with a search for lower electronic states, 2 runs (84 to 87 atoms): 87 to 121 s each on 16 vCPUs (AMD EPYC).", "optB88-vdW single point on a slab in our DFT code, with a search for lower electronic states, 2 runs (84 to 87 atoms): 23 to 32 s each on 16 vCPUs (AMD EPYC).", "RPBE single point on a slab in our DFT code, with a search for lower electronic states, 2 runs (84 to 87 atoms): 21 to 55 s each on 16 vCPUs (AMD EPYC).", "searches for saddles and their ends with a learned potential, and not DFT (87 atoms): 27 s on one shared H100.", "rev-vdW-DF2 force constants of an adsorbate by finite differences in our DFT code (87 atoms): 204 s on 16 vCPUs (AMD EPYC)."]}